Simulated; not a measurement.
{"formula": "Cs2Mo3O9(SeO3)", "space_group": "P6_3", "property": "relaxed structure and formation energy", "method": {"name": "r²SCAN", "program": "dft", "known_error": "On oxides and halides in our tests, it missed measured formation enthalpies by 0.07 eV per atom and volumes by 1% on average. Its competing phases and elements may have used any of our builds. Put on one zero, their energies agreed within 0.13 meV per atom in nine of ten, but about one magnetic run in fifty ended in another state."}, "notes": ["A learned potential took the relaxation's first steps, and DFT finished it. No distortion of lower symmetry was looked for, except any that an order of spins or orbitals brings, so the crystal may be unstable against one.", "The hull is built from a list of measured and predicted phases of these elements, in the same method. Most of those were relaxed by a learned potential and then loosely by DFT, which in a few left the potential's cell as it was.", "In our tests the cohesive energies of 22 transition metals missed by 0.4 eV per atom on average, and a compound carries its elements' errors in proportion.", "A label such as Cs1 counts that element's sites, in the structure's order.", "The formation energy is relative to bcc Cs, bcc Mo, trigonal Se and O₂ molecules.", "Our list of phases has no other structure of this formula, so none was compared.", "The gap in r²SCAN is typically 20 to 30% too narrow, by our tests."], "values": {"formation_energy_eV_per_atom": -2.003, "energy_above_hull_meV_per_atom": 0, "cohesive_energy_eV_per_atom": 5.05, "band_gap_eV": 2.89, "gap_is_direct": true, "least_direct_gap_eV": 2.89, "density_g_per_cm3": 4.69, "volume_Å3_per_atom": 16.2, "magnetic_order": "none", "dimensions_of_bonding": 3, "is_polar": true, "nearest_neighbours_Å": {"Mo–O": 1.71, "Se–O": 1.71, "Cs–O": 3.05}, "neighbours": {"Cs1": "15 O (3 at 3.15 and 12 at 3.55 to 3.80 Å) [3 more O at 4.08 Å]", "Cs2": "15 O at 3.05 to 3.75 Å", "Mo": "6 O (3 at 1.71 to 1.80 and 3 at 2.11 to 2.18 Å) [MoO₆ octahedron, uneven bonds, angles 77 to 102°]", "Se": "3 O at 1.71 Å [SeO₃ trigonal pyramid]", "O1": "2 Mo at 1.80 and 2.11 Å (136° apart) and 2 Cs at 3.09 and 3.55 Å", "O2": "1 Se at 1.71 Å, 1 Mo at 2.18 Å (Se–O–Mo 130°) and 3 Cs (1 at 3.15, 1 at 3.66 and 1 at 3.75 Å)", "O3": "2 Mo at 1.79 and 2.11 Å (149° apart) and 2 Cs at 3.44 and 3.56 Å", "O4": "1 Mo at 1.71 Å and 3 Cs (1 at 3.05, 1 at 3.79 and 1 at 3.80 Å)"}, "shortest_distances_of_other_pairs_Å": {"Mo–Mo": 3.63}, "lowest_mixture_of_other_formulas": [{"formula": "Cs2Mo3O10", "space_group": "C2/c", "share_of_atoms": 0.833, "formation_energy_eV_per_atom": -2.223, "structure_is_from": "the Materials Project"}, {"formula": "SeO2", "space_group": "P4_2/mbc", "share_of_atoms": 0.167, "formation_energy_eV_per_atom": -0.705, "structure_is_from": "the Materials Project"}], "energy_above_that_mixture_meV_per_atom": -33}, "structure": {"cell": {"a": 7.328, "c": 12.542}, "sites": [["Cs", "2b", "1/3", "2/3", 0], ["Cs", "2b", "1/3", "2/3", 0.3682], ["Mo", "6c", 0.1353, 0.3389, 0.7019], ["Se", "2a", 0, 0, 0.4245], ["O", "6c", 0.089, 0.5471, 0.745], ["O", "6c", 0.1166, 0.8716, 0.8671], ["O", "6c", 0.1231, 0.2516, 0.1914], ["O", "6c", 0.2, 0.3991, 0.5705]], "relaxed_in": "r²SCAN", "before_relaxation": {"source": "a calculated one from the Materials Project", "space_group": "P6_3", "cell": {"a": 7.322, "c": 12.492}, "sites": [["Cs", "2b", "1/3", "2/3", 0], ["Cs", "2b", "1/3", "2/3", 0.3674], ["Mo", "6c", 0.1358, 0.3389, 0.7017], ["Se", "2a", 0, 0, 0.4255], ["O", "6c", 0.0888, 0.5471, 0.7449], ["O", "6c", 0.1171, 0.8713, 0.8676], ["O", "6c", 0.1233, 0.2517, 0.1912], ["O", "6c", 0.1995, 0.3993, 0.57]]}}, "notes_on_the_results": {"notes": ["Through its 6 O, Mo shares corners with 4 Mo (Mo–O–Mo 136 to 149°) and 1 Se. Through its 3 O, Se shares corners with 3 Mo. That count leaves out Cs.", "The relaxed crystal is itself among the listed phases, one from the Materials Project, and the Materials Project or the COD lists a sample in its space group.", "No moments survive from a start with parallel spins.", "The band gap is direct, at Γ. The conduction bands are as low at A, to within 0.01 eV."]}, "run_times": {"relaxation_and_ground_state": ["The learned potential PET-MAD, first guess at the structure, which DFT may not use (36 atoms): 11 s on 4 vCPUs (Intel Xeon).", "r²SCAN single point (36 atoms, 18 k-points, spin-polarised): 42 s on 4 vCPUs (AMD EPYC).", "r²SCAN single point (36 atoms, 75 k-points): 16 s on 16 vCPUs (AMD EPYC).", "r²SCAN relaxation (36 atoms, 18 k-points, 8 steps): 21 s on 16 vCPUs (AMD EPYC).", "r²SCAN single point with band energies, 2 runs (36 atoms, 32 k-points): 13 s (bands at 9 k-points) and 22 s (bands at 25 k-points) on 16 vCPUs (AMD EPYC).", "Together these used 23 vCPU-minutes."]}}